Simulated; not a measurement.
{"formula": "La2AuSb4", "space_group": "P-4m2", "property": "optical response and colour of a metal", "method": {"name": "r²SCAN+rVV10", "program": "dft", "known_error": "In our tests on 21 metals, its reflectance near 633 nm missed the measured one by 4 percentage points in the median, but by 19 to 28 in copper, TiN and AuAl₂, and in an earlier test by 38 in VN."}, "notes": ["The spectrum is that of independent particles, without local fields or spin–orbit coupling. The free electrons' damping isn't calculated, but taken as 0.1 eV. The transitions between bands are smeared by 0.1 eV, and their lifetimes, which would smooth peaks and dips, are left out.", "A reflectance is a flat surface's at normal incidence, and the colour is that of its mirror reflection in daylight. They and ε are means over polarisations. The film is free-standing and has that mean ε, and the sunlight is AM1.5G. The sphere is far smaller than the wavelength, and a value for a range is a mean over photon energy. The dip is the lowest clear local minimum from 390 to 750 nm, and its place is only rough.", "r²SCAN+rVV10 misplaces the f levels of La, so the transitions from or to them are unreliable.", "The lowest plasmon is taken as the first energy at which ε₁ rises through zero with an ε₂ under 2, or under 5 if that zero is sharp. The strongest peak of energy loss can lie far higher. Over 8 eV ε₁ often grazes zero, so the plasmon can be many eV wide, and another zero could have counted. Its energy hasn't been tested against measurement."], "structure": {"cell": {"a": 4.492, "c": 10.004}, "sites": [["La", "2g", 0, 0.5, 0.2412], ["Au", "1a", 0, 0, 0], ["Sb", "1c", 0.5, 0.5, 0.5], ["Sb", "1d", 0, 0, 0.5], ["Sb", "2g", 0, 0.5, 0.8497]], "relaxed_in": "r²SCAN+rVV10", "starting_structure": "a calculated one from the Alexandria database"}, "values": {"unscreened_plasma_energy_of_free_electrons_eV": 4.56, "least_unscreened_plasma_energy_over_polarisations_eV": 1.82, "polarisation_of_plasmon_and_onset": "across c", "lowest_plasmon_eV": 13.86, "interband_onset_eV": null, "reflectance_percent": {"450 nm": 42, "550 nm": 41, "633 nm": 41, "650 nm": 43}, "permittivity_at_633_nm": {"ε1": 2.6, "ε2": 9.5}, "dip_in_reflectance": {"wavelength_nm": 600, "reflectance_percent": 40}, "interband_ε2": {"0.5 eV": 28, "0.75 eV": 28, "1 eV": 21, "1.25 eV": 11, "1.5 eV": 10, "2 eV": 9.4, "3 eV": 13, "5 eV": 8.2}, "colour_CIELAB": {"L*": 70, "a*": -1, "b*": -1, "C*": 1}, "sunlight_absorbed_by_an_opaque_piece_percent": 45, "daylight_through_a_10_nm_film_percent": 37, "width_of_hyperbolic_range_eV": 0.13, "absorption_of_a_small_sphere_in_water_um2_per_um3": {"400 to 700 nm": 17, "700 to 1350 nm": 7.7}, "mean_interband_ε2_from_800_to_2500_nm": 20}, "ground_state": {"method": "r²SCAN+rVV10", "program": "dft", "energy_above_hull_meV_per_atom": 22, "magnetic_order": "none"}, "notes_on_the_results": {"notes": ["The free electrons' plasma energy is 4.56 eV (5.4 across c and 1.8 along c). The plasmon is given for light polarised across c, where the crystal conducts best. That polarisation's ε₁ first rises through zero at 2.01 eV, but with an ε₂ of 9.1 that is too damped to count as a plasmon. The lowest zero that is sharp, or has little loss, is the plasmon at 13.86 eV.", "Up to 8 eV, the mean ε₂ of the transitions between bands has a local peak of 13 at 3.1 eV. For light polarised across c, the ε₂ of the transitions between bands is already over 1 at 0.3 eV, the lowest energy that is looked at, so no onset is given. A clear window, in which it stays under 1 just above the plasmon, is looked for only where the plasmon lies under 5 eV.", "At 633 nm, by axis, ε is −0.93 + 9.0i across c and 9.5 + 11i along c. Depending on the polarisation, it reflects 43% across c and 38% along c, a contrast of 5 points.", "The absorption of a small sphere of it in water has no strong, clear peak between 0.5 and 5 eV, but rises to 64 μm² per μm³ by 5 eV. The sphere's plasmon needs ε₁ near −3.5 and a small ε₂.", "From 0.60 eV to 0.73 eV the crystal is hyperbolic: ε₁ is negative for one polarisation and positive for another, and in both larger in size than ε₂. The loss matters least at 0.68 eV, where ε is −66 + 39i across c and 22 + 20i along c. Its lower end is set by the positive ε₁, and just beyond it ε is 17 + 18i along c. Its upper end is set by the positive ε₁, and just beyond it ε is 24 + 25i along c."]}, "run_times": {"this_property": ["r²SCAN+rVV10 single point with independent-particle optics (7 atoms, 294 k-points, 147-point k-mesh for the optics, 132 bands, k·p interpolation between the k-points): 82 s on 4 vCPUs (AMD EPYC)."]}}